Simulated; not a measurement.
{"material": "amorphous SiO₂/largely crystalline HfO₂ with an oxide layer of 75% Zr and 25% B", "family": "dipole layers between amorphous silica and largely crystalline hafnia", "design": {"dopant": "B", "codopant": "Zr", "share": 75}, "added_cations_1e14_per_cm2": {"B": 1.81, "Zr": 5.44}, "method": "Learned potentials made this structure. NEP89 quenched the two films, and PET-MAD relaxed them, and then, with every mass set to 25 u, melted the middle of the stack at 5000 K, held it at 3200 K for 4.5 ps, cooled it to 1400 K in 9 ps and then to 100 K, and relaxed it. r²SCAN at 500 eV (PAW, Γ point, dipole correction) then relaxed it for up to 12 steps, towards 0.12 eV/Å. Atoms tagged 0 stayed where the potentials put them, and those tagged 2 moved as one body. The undoped stacks' and crystalline oxides' values were calculated beforehand in the DFT code, with the same PAW files. A threshold shift is the vacuum step of a blank, which is the same stack with a layer of HfO₂, less this stack's.", "check_against_measurements": "This method missed its check: for six elements, differences between mean shifts were 0.32 V off, where 0.25 was allowed and predicting no change gives 0.44. That supports a large change's direction, and not its size. The other quantities are unchecked. No measured shift was compared for B. No measured shift was compared for Zr.", "limits": "There is no silicon channel, gate metal or fixed charge, and the layer was put at the interface by hand. The potentials have no explicit long-range electrostatics. PET-MAD's energies favour large dipoles more than r²SCAN's do, so it probably exaggerates differences between layers. The slab's free faces can set its gap. The melt's height is fixed by an assumed volume for each oxide, which the added thickness mostly repeats.", "note": "This is one small glass. Its step scatters from glass to glass by 0.6 to 1.2 V, depending on the layer, so only the mean of many is a prediction. A state's shares are as the DFT code divides it among the atoms, and another division would give other shares.", "zero_of_the_shifts": "The blank only adds HfO₂ to HfO₂, which should shift nothing, yet its vacuum step lies 0.26 ± 0.05 V from that of the stack with no layer, for an unknown cause. So the zero of these shifts is unsure by about that much, and those from the blank were mostly more negative than the measured ones. This layer's mean shift is negative from the blank and positive from the stack with no layer, so the calculation doesn't show which way it moves a threshold.", "threshold_shift_of_all_cells_V": {"mean": -0.106, "standard_error": 0.074, "cells": 128, "mean_from_the_stack_with_no_layer": 0.158}, "r2SCAN": {"vacuum_step_hafnia_less_silica_eV": -2.076, "slab_gap_eV": 3.869, "highest_filled_state_shares": {"Si": 0.03, "O": 0.96, "Hf": 0.0, "Zr": 0.01, "B": 0.0}, "lowest_empty_state_shares": {"Si": 0.0, "O": 0.36, "Hf": 0.27, "Zr": 0.36, "B": 0.0}, "threshold_shift_V": 0.836, "largest_force_left_eV_per_angstrom": 0.102, "dopants": {"B": {"effective_coordination_number": 2.97, "oxygen_bond_angstrom": 1.368, "share_of_its_oxygens_on_Si": 0.17, "share_of_its_oxygens_on_Hf": 0.83}, "Zr": {"effective_coordination_number": 4.79, "oxygen_bond_angstrom": 2.047, "share_of_its_oxygens_on_Si": 0.43, "share_of_its_oxygens_on_Hf": 0.64}}, "Si_O_Si_bridges": 38, "oxygens_on_one_Si": 20, "O_O_bonds": 0}, "structure_from_the_learned_potentials": {"cell_angstrom": [10.5, 10.5, 29.0], "elements": "Si Si O O O O Si Si O Si Si Si O O Si O O O O O Si Si Si O Si Si O O Si Si O Si O O O O O Si Si O O O O O O O O O O O Si O Si O O O Si O O O Si O O O O O O O O Si Si O O O O O Hf Hf Hf O O O Hf O O O O O Hf O Hf O Hf O O O O Hf O O Hf O Hf Hf Hf O O Hf Hf O Hf O O O O O Hf O O O O O Hf Hf Hf O Hf O Hf O O O O O O Hf O O O O O Hf O Hf Zr Zr O O O O O O O Zr O O O O O O Zr Zr O B Zr O B", "tags": "11101110100010000010101010011111000100001110011001001010010111100110010111211111121212222121212112221222111211222212111221212112221111222222112111111111111111111111111", "positions_angstrom": [[3.293, 1.811, 11.412], [8.136, 1.022, 9.117], [1.977, 5.675, 9.487], [2.651, 1.291, 7.141], [3.517, 0.015, 15.333], [9.932, 1.67, 12.369], [4.71, 7.676, 16.675], [8.625, 1.405, 6.031], [0.814, 0.71, 18.118], [2.862, 2.906, 7.071], [1.826, 6.92, 8.424], [10.411, 3.842, 5.982], [3.176, 8.249, 14.099], [6.499, 3.457, 7.304], [7.624, 4.631, 7.349], [4.256, 3.054, 6.15], [7.015, 5.874, 6.525], [8.949, 10.359, 5.609], [5.37, 8.495, 15.448], [7.37, 8.236, 5.483], [9.175, 0.354, 11.794], [3.783, 0.12, 7.178], [3.241, 4.646, 9.783], [3.461, 9.398, 6.147], [5.242, 7.193, 10.56], [7.291, 8.768, 8.689], [8.755, 1.414, 7.674], [2.073, 1.75, 16.291], [9.315, 3.174, 12.44], [7.705, 3.869, 10.133], [9.767, 9.482, 12.402], [1.834, 7.753, 14.924], [2.096, 7.242, 5.278], [6.136, 8.044, 7.799], [7.091, 1.838, 5.545], [9.034, 5.493, 15.41], [9.135, 4.276, 6.894], [0.604, 6.722, 5.765], [6.324, 7.329, 6.335], [3.176, 3.6, 8.53], [4.922, 1.802, 11.613], [7.628, 0.457, 12.263], [7.4, 2.335, 9.685], [7.843, 4.937, 8.912], [9.776, 2.42, 5.399], [6.741, 7.883, 10.034], [1.791, 8.365, 9.334], [1.421, 3.504, 6.564], [3.222, 7.095, 7.601], [9.111, 3.816, 10.948], [3.409, 7.758, 6.123], [8.639, 8.682, 7.73], [4.349, 9.369, 14.492], [4.869, 7.239, 5.614], [4.098, 8.372, 10.61], [10.0, 7.893, 5.5], [8.78, 8.806, 6.081], [2.774, 0.343, 10.723], [7.026, 10.352, 8.937], [5.228, 10.301, 13.533], [8.983, 4.107, 16.348], [5.614, 6.802, 12.074], [10.41, 4.124, 13.138], [5.224, 0.85, 6.954], [3.758, 9.966, 8.639], [4.491, 5.768, 9.946], [3.036, 3.42, 10.918], [0.204, 5.249, 5.145], [0.657, 6.54, 7.382], [3.02, 9.379, 9.911], [5.748, 2.313, 6.432], [9.243, 0.437, 10.157], [4.03, 3.506, 17.596], [2.719, 7.97, 19.214], [7.919, 2.529, 23.85], [7.603, 3.219, 16.366], [7.525, 5.976, 18.622], [4.774, 4.142, 19.58], [4.667, 7.678, 19.843], [3.742, 5.853, 19.36], [6.026, 5.125, 14.432], [2.669, 6.034, 23.844], [9.999, 7.709, 19.722], [10.36, 2.532, 23.793], [9.038, 9.585, 19.952], [7.921, 6.028, 23.845], [2.662, 9.533, 23.848], [10.314, 7.785, 21.836], [9.065, 7.781, 23.423], [1.789, 6.4, 15.912], [6.478, 9.529, 22.323], [6.19, 2.486, 20.114], [9.066, 0.778, 23.425], [0.978, 6.053, 20.182], [7.591, 4.276, 22.033], [5.212, 2.583, 14.828], [1.365, 4.402, 18.208], [3.812, 0.78, 23.423], [5.064, 0.779, 21.838], [7.594, 0.777, 22.037], [4.728, 0.781, 19.724], [5.065, 7.778, 21.836], [3.812, 7.782, 23.42], [3.815, 4.281, 23.424], [7.405, 2.373, 18.397], [8.312, 7.801, 18.37], [6.33, 4.275, 18.241], [1.229, 6.034, 22.317], [9.522, 7.899, 13.53], [6.156, 6.13, 20.137], [6.479, 6.028, 22.322], [7.592, 7.78, 22.035], [5.064, 4.279, 21.84], [10.316, 0.78, 21.837], [6.171, 9.494, 20.171], [10.361, 6.033, 23.79], [2.084, 6.358, 18.004], [8.595, 0.714, 18.09], [10.375, 3.488, 15.898], [2.342, 7.784, 22.029], [2.344, 0.783, 22.031], [3.193, 8.293, 16.874], [6.478, 2.526, 22.323], [10.071, 0.867, 19.627], [1.226, 9.534, 22.318], [7.16, 6.163, 16.592], [5.56, 4.348, 16.124], [10.356, 9.534, 23.792], [1.229, 2.532, 22.32], [2.667, 2.533, 23.849], [8.952, 2.633, 19.686], [0.808, 7.001, 13.815], [1.156, 9.468, 20.168], [6.116, 0.772, 18.203], [5.103, 9.529, 23.79], [9.066, 4.277, 23.42], [5.109, 2.529, 23.797], [5.111, 6.033, 23.796], [7.914, 9.529, 23.855], [2.343, 4.282, 22.033], [2.612, 4.02, 14.682], [10.356, 4.343, 19.674], [10.315, 4.278, 21.834], [2.111, 10.22, 16.786], [0.863, 4.812, 14.68], [7.44, 9.603, 18.602], [0.956, 2.54, 20.072], [7.817, 3.15, 13.146], [5.591, 8.068, 18.049], [3.621, 9.59, 20.412], [4.491, 6.072, 16.642], [8.961, 5.932, 20.022], [1.025, 9.043, 15.492], [3.247, 2.133, 14.682], [0.479, 7.476, 18.054], [9.04, 4.578, 17.94], [3.612, 2.519, 19.923], [8.548, 6.571, 12.608], [6.533, 4.351, 11.104], [3.355, 0.52, 18.265], [6.213, 1.543, 13.036], [6.89, 5.452, 12.707], [8.404, 7.77, 15.206], [8.155, 6.558, 15.729], [2.297, 2.463, 18.241], [2.626, 1.719, 12.885], [2.447, 9.1, 19.893]]}, "structure_after_r2SCAN": {"cell_angstrom": [10.5, 10.5, 29.0], "elements": "Si Si O O O O Si Si O Si Si Si O O Si O O O O O Si Si Si O Si Si O O Si Si O Si O O O O O Si Si O O O O O O O O O O O Si O Si O O O Si O O O Si O O O O O O O O Si Si O O O O O Hf Hf Hf O O O Hf O O O O O Hf O Hf O Hf O O O O Hf O O Hf O Hf Hf Hf O O Hf Hf O Hf O O O O O Hf O O O O O Hf Hf Hf O Hf O Hf O O O O O O Hf O O O O O Hf O Hf Zr Zr O O O O O O O Zr O O O O O O Zr Zr O B Zr O B", "tags": "11101110100010000010101010011111000100001110011001001010010111100110010111211111121212222121212112221222111211222212111221212112221111222222112111111111111111111111111", "positions_angstrom": [[3.304, 1.821, 11.447], [8.137, 1.026, 9.117], [1.98, 5.675, 9.488], [2.651, 1.291, 7.141], [3.576, 0.093, 15.454], [9.933, 1.715, 12.388], [4.802, 7.775, 16.792], [8.625, 1.405, 6.031], [0.908, 0.868, 18.248], [2.862, 2.906, 7.071], [1.826, 6.92, 8.424], [10.411, 3.842, 5.982], [3.217, 8.33, 14.209], [6.499, 3.457, 7.304], [7.624, 4.631, 7.349], [4.256, 3.054, 6.15], [7.015, 5.874, 6.525], [8.949, 10.359, 5.609], [5.425, 8.604, 15.552], [7.37, 8.236, 5.483], [9.167, 0.407, 11.804], [3.783, 0.12, 7.178], [3.244, 4.646, 9.782], [3.461, 9.398, 6.147], [5.242, 7.194, 10.556], [7.291, 8.768, 8.689], [8.755, 1.414, 7.674], [2.172, 1.856, 16.406], [9.334, 3.228, 12.49], [7.718, 3.884, 10.149], [9.738, 9.528, 12.424], [1.852, 7.849, 15.006], [2.096, 7.242, 5.278], [6.136, 8.044, 7.799], [7.091, 1.838, 5.545], [9.104, 5.58, 15.484], [9.135, 4.276, 6.894], [0.604, 6.722, 5.765], [6.324, 7.329, 6.335], [3.176, 3.6, 8.53], [4.935, 1.837, 11.658], [7.621, 0.531, 12.268], [7.431, 2.35, 9.698], [7.843, 4.937, 8.912], [9.776, 2.42, 5.399], [6.743, 7.881, 10.036], [1.797, 8.365, 9.343], [1.421, 3.504, 6.564], [3.222, 7.095, 7.601], [9.112, 3.867, 10.997], [3.409, 7.758, 6.123], [8.639, 8.682, 7.73], [4.389, 9.451, 14.593], [4.869, 7.239, 5.614], [4.104, 8.376, 10.619], [10.0, 7.893, 5.5], [8.78, 8.806, 6.081], [2.799, 0.345, 10.757], [7.026, 10.352, 8.937], [5.248, 10.39, 13.621], [9.071, 4.23, 16.466], [5.609, 6.802, 12.081], [10.429, 4.156, 13.228], [5.224, 0.85, 6.954], [3.758, 9.966, 8.639], [4.493, 5.767, 9.946], [3.045, 3.42, 10.922], [0.204, 5.249, 5.145], [0.657, 6.54, 7.382], [3.03, 9.382, 9.917], [5.748, 2.313, 6.432], [9.245, 0.454, 10.169], [4.132, 3.626, 17.72], [2.814, 8.1, 19.382], [7.997, 2.69, 23.98], [7.69, 3.343, 16.491], [7.608, 6.142, 18.723], [4.862, 4.286, 19.693], [4.778, 7.834, 19.966], [3.854, 6.0, 19.45], [6.103, 5.22, 14.518], [2.747, 6.195, 23.974], [10.093, 7.86, 19.839], [10.439, 2.693, 23.923], [9.137, 9.747, 20.088], [7.999, 6.189, 23.975], [2.74, 9.694, 23.978], [10.392, 7.946, 21.966], [9.143, 7.942, 23.553], [1.843, 6.504, 16.0], [6.556, 9.69, 22.453], [6.276, 2.65, 20.249], [9.144, 0.939, 23.555], [1.062, 6.213, 20.31], [7.67, 4.437, 22.163], [5.238, 2.687, 14.905], [1.463, 4.551, 18.336], [3.891, 0.941, 23.553], [5.143, 0.94, 21.968], [7.672, 0.938, 22.167], [4.803, 0.929, 19.849], [5.143, 7.939, 21.966], [3.891, 7.943, 23.55], [3.893, 4.442, 23.554], [7.494, 2.531, 18.536], [8.424, 7.961, 18.483], [6.425, 4.428, 18.368], [1.307, 6.195, 22.447], [9.52, 7.912, 13.502], [6.255, 6.294, 20.27], [6.557, 6.189, 22.452], [7.671, 7.941, 22.165], [5.143, 4.44, 21.97], [10.394, 0.941, 21.967], [6.26, 9.625, 20.296], [10.44, 6.194, 23.92], [2.189, 6.526, 18.111], [8.696, 0.88, 18.235], [10.468, 3.607, 16.032], [2.421, 7.946, 22.159], [2.422, 0.944, 22.161], [3.289, 8.377, 17.038], [6.556, 2.687, 22.453], [10.17, 1.038, 19.75], [1.304, 9.695, 22.448], [7.254, 6.291, 16.68], [5.646, 4.45, 16.21], [10.435, 9.695, 23.922], [1.308, 2.694, 22.45], [2.746, 2.694, 23.979], [9.042, 2.815, 19.804], [0.824, 7.1, 13.897], [1.256, 9.62, 20.302], [6.216, 0.923, 18.355], [5.182, 9.69, 23.92], [9.144, 4.439, 23.55], [5.188, 2.69, 23.927], [5.189, 6.194, 23.926], [7.992, 9.69, 23.986], [2.422, 4.443, 22.163], [2.636, 4.08, 14.746], [10.45, 4.504, 19.785], [10.394, 4.44, 21.964], [2.192, 10.324, 16.923], [0.905, 4.9, 14.748], [7.558, 9.762, 18.744], [1.037, 2.692, 20.204], [7.84, 3.206, 13.203], [5.699, 8.161, 18.16], [3.713, 9.748, 20.56], [4.584, 6.173, 16.728], [9.046, 6.085, 20.124], [1.115, 9.151, 15.63], [3.291, 2.194, 14.74], [0.595, 7.656, 18.179], [9.132, 4.75, 18.038], [3.69, 2.666, 20.042], [8.554, 6.556, 12.624], [6.534, 4.344, 11.122], [3.448, 0.633, 18.397], [6.23, 1.615, 13.074], [6.877, 5.462, 12.725], [8.453, 7.842, 15.201], [8.222, 6.649, 15.778], [2.387, 2.602, 18.342], [2.66, 1.753, 12.938], [2.547, 9.243, 20.038]]}, "run_times": ["melt and quench of 2 cells with the learned potential PET-MAD, 64 runs (167 atoms): 2,121 to 6,222 s each on 4 vCPUs (AMD EPYC, Intel Xeon).", "r²SCAN relaxation, 128 runs (167 atoms): 126 to 1,137 s each on 16 vCPUs (AMD EPYC, Intel Xeon).", "HSE06 single point, 4 runs (167 atoms): 639 to 1,405 s each on 16 vCPUs (AMD EPYC, Intel Xeon)."]}